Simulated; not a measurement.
{"formula": "PdP2", "space_group": "C2/c", "property": "point defect", "of": {"defect": "interstitial H"}, "method": {"name": "r²SCAN supercell at one k-point, searched from several starting structures in PBEsol, corrected for its size, and set against HSE06's band edges", "program": "VASP 6.6.1, with our DFT code for the band edges and the permittivity, and pydefect 0.10.1 for the correction", "known_error": "This sort of defect wasn't checked systematically, but donors' levels deeper than 0.1 eV were 0.4 eV from measured ones on average, and anion vacancies' 0.6 eV; formation energies were 0.5 eV off for Schottky and Frenkel pairs, nearly all in halides, and a like calculation of neutral oxygen vacancies was 0.8 eV off."}, "notes": ["Charges from +1 to −1 were calculated, in a supercell of 54 atoms whose images lie 10.0 Å apart. There, at one mean-value k-point, away from Γ, VASP relaxed twelve defect structures with PBEsol, and then, with r²SCAN, the best at each charge that the defect held. A relaxation stops, often at its first step in the second functional, once it is predicted to gain under 4 meV more in the first or 8 meV in the second, and that gain is counted. One that runs out of steps may have up to 50 meV left. The size correction (after Kumagai and Oba) uses a static permittivity of 18 to 21 by axis.", "This method has missed carriers that trap themselves on low-spin Co in its oxides, so it may miss one on Pd here, and a level near a band edge may in truth be deeper.", "H₂ is taken as no richer than at 1000 K and 1 bar, and all else is at 0 K."], "caution": "Some of these results are doubtful; see the notes after them.", "structure": {"cell": {"a": 6.894, "b": 5.864, "c": 5.887, "beta": 121.67}, "sites": [["Pd", "4c", 0.25, 0.25, 0], ["P", "8f", 0.1862, 0.1241, 0.334]], "relaxed_in": "r²SCAN", "starting_structure": "a calculated one from the Materials Project"}, "values": {"host_band_gap_eV": 1.0, "stable_charges": [1, 0], "transition_levels": [{"charges": "+1/0", "above_valence_band_eV": 0.86, "below_conduction_band_eV": 0.14, "kind": "probably a shallow donor"}], "formation_energy_with_fermi_level_at_valence_band_top_eV": {"+1": 0.75, "0": 1.6}, "formation_energy_with_fermi_level_in_mid_gap_eV": 1.25, "growth_for_these_energies": {"favours_the_defect": "most", "chemical_potentials_from_elements_at_0_K_eV": {"H": -0.71}, "in_equilibrium_with": ["H₂ gas at 1000 K and 1 bar"]}, "unpaired_electrons": {"+1": 0, "0": 1}}, "ground_state": {"method": "r²SCAN", "program": "our DFT code", "energy_above_hull_meV_per_atom": 0, "magnetic_order": "none"}, "notes_on_the_results": {"notes": ["Aligned by the mean electrostatic potential, HSE06's valence-band top lies 0.43 eV below r²SCAN's, and its conduction-band bottom 0.01 eV above r²SCAN's, whose gap is 0.56 eV with the supercell's settings. Unless it is said below, a deep level stays put while those edges move, so its depth changes by that edge's shift.", "At a charge of 0 the electron has a wide orbital made of the band's own states, so that electron's energy is counted from the conduction-band bottom, and moves with it from r²SCAN to HSE06.", "At a charge of +1, it has 2 Pd at 1.67 Å. At a charge of 0, with one unpaired electron and 34% of the atoms' spin on two Pd, it has 2 Pd at 1.71 Å.", "With the Fermi level at the valence-band top, the formation energy is 2.72 eV at a charge of −1. By these runs that charge is never stable, and in a larger cell the defect may not keep it.", "The level (+1/0) is probably shallow, since nearly all of its depth is the correction for the cell's size. Only the nearest neighbours are listed, so longer bonds may be left out.", "The remaining notes are on the crystal's structure and ground state.", "At its size, the gap in r²SCAN is typically 20 to 40% too narrow, by our tests, and can be under half the real one."]}, "run_times": {"this_property": ["Our DFT code, r²SCAN single point (6 atoms, 100 k-points): 6 s on 4 vCPUs (AMD EPYC).", "Our DFT code, HSE06 single point with band energies (6 atoms, 150 k-points, bands at 10 k-points): 81 s on 16 vCPUs (AMD EPYC).", "Our DFT code, r²SCAN single point with band energies (6 atoms, 175 k-points, bands at 4 k-points): 6 s on 4 vCPUs (AMD EPYC).", "Our DFT code, r²SCAN DFPT Γ-point phonons, permittivity and Born charges with their ground state (6 atoms, 216 k-points, 405-point k-mesh for the density and further k-points of its own for the field's response): 43 s on 16 vCPUs (AMD EPYC).", "pydefect, finite-size charge corrections, 12 runs: 2 to 3 s each on 4 vCPUs, summing to 26 s.", "Its runs, timed or not, include those on the perfect crystal, and any on an element, but not those behind its hull of competing phases."]}}